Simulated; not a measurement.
{"formula": "Zn2V2O7", "space_group": "C2/c", "property": "core-level shift in X-ray photoemission", "of": {"line": "V 2p", "reference": "vanadium, in space group 229"}, "method": {"name": "r²SCAN without spin–orbit coupling, with a core electron taken out of one atom in a supercell of 88 atoms, and the valence electrons relaxed (ΔSCF). Our own script subtracts the reference crystal's result", "program": "VASP 6.6.1, with our DFT code and pydefect 0.10.1 for a charged supercell's images", "known_error": "In our tests on 16 lines of oxides with a gap, 11 shifts were 0.4 to 1.5 eV above the measured ones, by 1.1 on average, and the others, which were Ti's and those of the narrow-gap Bi₂O₂Se, were up to 0.8 below them."}, "notes": ["The hole leaves the supercell charged. The screening part includes a correction of +0.47 eV for its periodic images, with the electrons' permittivity of 4.1 to 4.3 that our DFT code gives in r²SCAN.", "Counted from the valence band's top, as the known error's measurements of such crystals are too, a shift tells as much of that top as of the atom's charge. Counted from the Fermi level, as most spectra are, the line would lie higher by up to that top's real distance from the conduction band. The top is r²SCAN's, whose error differs between kinds of state, so a small shift between two crystals with unlike tops may be the functional's.", "A positive shift is a higher binding energy than the reference's. The initial-state part is from the level's depth in the ground state, and the screening part is positive where the hole is screened less well than in the reference. Satellites, vibrations and surfaces are left out.", "The level's depth is from the crystal's own cell, and the screening part from two runs of the supercell with the same settings, with the hole and without. There the hole's atom is a species of its own, and the others may have softer PAW files.", "The reference was calculated at its measured structure.", "The remaining notes are on the crystal's structure and ground state.", "In our tests on thirteen oxides of pentavalent V, the gap in r²SCAN was from 13% narrower than the measured one to 30% wider, and more often wider."], "structure": {"cell": {"a": 7.466, "b": 8.264, "c": 10.099, "beta": 111.62}, "sites": [["Zn", "8f", 0.1774, 0.0744, 0.4792], ["V", "8f", 0.2439, 0.2546, 0.7937], ["O", "4e", 0, 0.6887, 0.25], ["O", "8f", 0.1108, 0.0962, 0.1048], ["O", "8f", 0.2151, 0.2704, 0.3617], ["O", "8f", 0.2162, 0.4167, 0.1143]], "relaxed_in": "r²SCAN", "starting_structure": "a calculated one from the Materials Project"}, "values": {"binding_energy_from_the_valence_band_top_eV": 514.53, "binding_energy_shift_eV": 2.43, "initial_state_part_eV": 0.61, "screening_part_eV": 1.82, "counted_from": "the valence band's top", "reference_counted_from": "the Fermi level"}, "ground_state": {"method": "r²SCAN", "program": "our DFT code", "energy_above_hull_meV_per_atom": 0, "magnetic_order": "none"}, "run_times": {"this_property": ["Our DFT code, r²SCAN DFPT permittivity and Born charges with their ground state (22 atoms, 72 k-points): 3.2 min on 16 vCPUs (AMD EPYC).", "pydefect, image-charge correction: 2 s on 4 vCPUs (AMD EPYC).", "Its runs, timed or not, include those on its reference."]}}